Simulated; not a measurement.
{"formula": "Li3In(BO3)2", "space_group": "P2_1/c", "property": "orbital make-up of the electronic states", "method": {"name": "r²SCAN, with Löwdin's projections of the states", "program": "our DFT code", "known_error": "In our tests on 61 crystals, our DFT code and VASP agreed within 0.05 eV on a centre and 1 point on a share nine times in ten, but another choice of orbitals often changes a share by 10 to 60% of itself, and typically moves a centre by 0.1 eV, or by 0.3 for an early metal's d and 0.7 for a metal's p."}, "notes": ["Our DFT code projects the states on free atoms' orbitals, made orthogonal by Löwdin's method, and our own script averages over energy, so counts and shares are approximate.", "A shell's centre is the mean energy of the middle 80% of its filled states, over all its element's atoms, and its marks are the means around their 10% and 90% points. Its count includes its share of the bonds, so a formally empty shell has one too.", "What a shell has below the lowest energy that is counted, as in the 2s bands of N, O and F, is left out, so its count can be short.", "Energies are from the valence-band top, and states are counted down to −12 eV, or −17 for In 5s. A shell may have gaps between its marks, so its centre is a mean and needn't be a level. Weight in a distant band can pull a mark far out, and the centre too.", "The shares of the highest filled and the lowest empty state are means over any states that are degenerate with them. Those within 0.3 eV can differ, since a flatter band nearby can outweigh that state.", "These states are calculated without spin–orbit coupling, which would split In 5p.", "The remaining notes are on the crystal's structure and ground state.", "The gap in r²SCAN is typically 20 to 30% too narrow, by our tests."], "caution": "Some of these results are doubtful; see the notes after them.", "structure": {"cell": {"a": 5.179, "b": 8.94, "c": 11.277, "beta": 116.64}, "sites": [["Li", "4e", 0.0171, 0.0234, 0.1765], ["Li", "4e", 0.0492, 0.6591, 0.8802], ["Li", "4e", 0.4152, 0.0119, 0.5911], ["In", "4e", 0.4678, 0.6679, 0.6224], ["B", "4e", 0.0456, 0.1731, 0.3805], ["B", "4e", 0.4628, 0.1711, 0.1306], ["O", "4e", 0.1028, 0.185, 0.8468], ["O", "4e", 0.1812, 0.656, 0.0872], ["O", "4e", 0.2061, 0.0514, 0.3815], ["O", "4e", 0.3169, 0.6671, 0.4078], ["O", "4e", 0.3276, 0.0424, 0.1377], ["O", "4e", 0.3745, 0.196, 0.6638]], "relaxed_in": "r²SCAN", "starting_structure": "a measured one from the Crystallography Open Database"}, "values": {"filled_shells": {"In 5s": {"electrons_per_atom": 0.5, "centre_eV": -5.29, "lower_mark_eV": -6.6, "upper_mark_eV": -2.6}, "In 5p": {"electrons_per_atom": 0.8, "centre_eV": -3.68, "lower_mark_eV": -5.7, "upper_mark_eV": -1.5}, "B 2p": {"electrons_per_atom": 1.0, "centre_eV": -4.18, "lower_mark_eV": -5.4, "upper_mark_eV": -2.5}, "O 2p": {"electrons_per_atom": 5.0, "centre_eV": -2.51, "lower_mark_eV": -5.4, "upper_mark_eV": -0.5}}, "shares_within_0.3_eV_of_the_valence_band_top_percent": {"O 2p": 97, "the rest": 2}, "shares_within_0.3_eV_of_the_conduction_band_bottom_percent": {"In 5s": 29, "O 2p": 15, "In 5p": 1, "B 2p": 1, "the rest": 55}, "shares_of_the_highest_filled_state_percent": {"O 2p": 98, "the rest": 2}, "shares_of_the_lowest_empty_state_percent": {"In 5s": 27, "O 2p": 12, "the rest": 60}}, "ground_state": {"method": "r²SCAN", "program": "our DFT code", "energy_above_hull_meV_per_atom": 5, "magnetic_order": "none"}, "notes_on_the_results": {"notes": ["The rest of the states lies in shells that aren't named, such as most elements' outer s, or in no orbital, as between the atoms. At the conduction-band bottom it is so large that the named shells are a poor description. Most metals' empty p shells aren't projected on, so their neighbours' counts and shares take in part of that weight."]}, "run_times": {"this_property": ["Our DFT code, r²SCAN single point with density of states (48 atoms, 45 k-points, 462-point k-mesh for the density of states): 93 s on 16 vCPUs (AMD EPYC)."]}}